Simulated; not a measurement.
{"formula": "C16H13ClO2S", "space_group": "P-1", "property": "point defect", "of": {"defect": "Cl vacancy"}, "method": {"name": "r²SCAN+rVV10 supercell at one k-point, searched from several starting structures in PBEsol, corrected for its size, and set against HSE06's band edges", "program": "VASP 6.6.1, with our DFT code for the band edges and the permittivity, our DFT code for the search for higher spins, and pydefect 0.10.1 for the correction", "known_error": "Seven anion vacancies' levels were 0.6 eV from measured ones on average; formation energies were 0.5 eV off for Schottky and Frenkel pairs, nearly all in halides, and a like calculation of neutral oxygen vacancies was 0.8 eV off."}, "notes": ["Charges from +3 to −1 were calculated, in a supercell of 132 atoms whose images lie 9.2 Å apart. There, at one mean-value k-point, away from Γ, VASP relaxed nine defect structures with PBEsol, and then, with r²SCAN+rVV10, the best at each charge that the defect held. A relaxation stops, often at its first step in the second functional, once it is predicted to gain under 4 meV more in the first or 8 meV in the second, and that gain is counted. One that runs out of steps may have up to 50 meV left. The size correction (after Kumagai and Oba) uses a static permittivity of 2.6 to 4.7 by axis.", "The remaining notes are on the crystal's structure and ground state.", "In a crystal of molecules, the gap in r²SCAN+rVV10 was typically 35 to 45% narrower than by G₀W₀ in our tests."], "caution": "Some of these results are doubtful; see the notes after them.", "structure": {"cell": {"a": 8.394, "b": 7.443, "c": 10.994, "alpha": 90, "beta": 96.54, "gamma": 109.34}, "sites": [["C", "2i", -0.0142, 0.245, 0.4682], ["C", "2i", 0.0031, 0.2308, 0.2455], ["C", "2i", 0.0694, 0.8421, 0.8712], ["C", "2i", 0.0867, 0.8325, 0.6537], ["C", "2i", 0.0817, 0.7493, 0.4241], ["C", "2i", 0.0581, 0.3408, 0.6684], ["C", "2i", 0.0757, 0.3859, 0.7936], ["C", "2i", 0.2325, 0.9773, 0.8923], ["C", "2i", 0.248, 0.9718, 0.6743], ["C", "2i", 0.2031, 0.3881, 0.6072], ["C", "2i", 0.2395, 0.4768, 0.8498], ["C", "2i", 0.3101, 0.0487, 1.0197], ["C", "2i", 0.3203, 0.0416, 0.7919], ["C", "2i", 0.3195, 0.0395, 0.3364], ["C", "2i", 0.3662, 0.4789, 0.663], ["C", "2i", 0.3831, 0.5239, 0.7875], ["H", "2i", 0.0332, 0.644, 0.1562], ["H", "2i", -0.0005, 0.2113, 0.0514], ["H", "2i", 0.1266, 0.3418, 0.2593], ["H", "2i", 0.2388, 0.128, 0.0599], ["H", "2i", 0.2201, 1.0181, 0.2597], ["H", "2i", 0.3171, 0.0296, 0.5978], ["H", "2i", 0.3056, 0.1362, 0.4057], ["H", "2i", 0.4415, 0.1421, 1.0218], ["H", "2i", 0.3077, 0.9294, 0.0784], ["H", "2i", 0.4453, 0.1497, 0.8048], ["H", "2i", 0.4457, 0.0936, 0.3066], ["H", "2i", 0.4922, 0.4082, 0.1628], ["H", "2i", 0.5232, 0.4914, 0.3855], ["O", "2i", 0.1598, 0.3288, 0.4867], ["O", "2i", 0.3088, 0.6839, 0.301], ["S", "2i", 0.2987, 0.8122, 0.4026], ["Cl", "2i", 0.268, 0.5378, 1.006]], "relaxed_in": "r²SCAN+rVV10", "starting_structure": "a measured one from the Crystallography Open Database"}, "values": {"host_band_gap_eV": 3.48, "stable_charges": null, "transition_levels": [{"charges": "0/-1", "above_valence_band_eV": 3.17, "below_conduction_band_eV": 0.31}], "formation_energy_with_fermi_level_at_valence_band_top_eV": {"0": 1.88, "-1": 5.05}, "formation_energy_with_fermi_level_in_mid_gap_eV": 1.88, "growth_for_these_energies": {"chemical_potentials_from_elements_at_0_K_eV": {"Cl": -1.24}, "in_equilibrium_with": ["the phases into which the crystal would decompose, in its place", "elemental C", "solid CH₄ from the Materials Project", "solid (H₃O)Cl from the Materials Project", "solid (H₃O)Cl·2H₂O from the Materials Project"]}, "unpaired_electrons": {"0": 1, "-1": 0}, "capture_of_a_carrier": {"charge_before": -1, "captures": "hole", "zero_phonon_line_eV": 3.17, "relaxation_energy_eV": 0.62, "mean_phonon_energy_meV": 99, "huang_rhys_factor": null, "classical_barrier_to_nonradiative_capture_eV": null, "emission_peak_if_radiative_eV": 2.55, "emission_width_at_300_K_eV": 0.6}}, "ground_state": {"method": "r²SCAN+rVV10", "program": "our DFT code", "energy_above_hull_meV_per_atom": 219, "magnetic_order": "none"}, "notes_on_the_results": {"notes": ["Aligned by the mean electrostatic potential, HSE06's valence-band top lies 0.32 eV below r²SCAN+rVV10's, and its conduction-band bottom 0.32 eV above r²SCAN+rVV10's, whose gap is 2.84 eV with the supercell's settings. Unless it is said below, a deep level stays put while those edges move, so its depth changes by that edge's shift.", "At a charge of 0, with one unpaired electron and 72% of the atoms' spin on one C, its nearest C (at first 1.74 Å away) moves about 0.05 Å outwards. At a charge of −1, its nearest C (at first 1.74 Å away) moves about 0.35 Å inwards.", "By these energies the crystal can't form from Cl₂, H₂ and O₂ at 1000 K and 1 bar (−1.20 eV for Cl, −0.71 eV for H and −1.10 eV for O), so, of the growths that its competing phases allow, the one that needs the least of those gases is taken, whether or not it is the best. These energies put the crystal 219 meV per atom above its competing phases of other formulas, so it is taken as level with them, which narrows the chemical potentials' range or fixes them.", "Where a closed shell's last filled and first empty orbitals lay close in energy and were at least partly localised, our DFT code relaxed it in r²SCAN+rVV10 both without spin and as a triplet. For the charge of +1, where they lay 0.06 eV apart, the triplet puts a hole into the valence band, and so isn't counted as a state of the defect; its total energy is 0.59 eV lower than the closed shell's. With the true, wider gap the defect might hold such a triplet, so the spin at +1 is unsure in r²SCAN+rVV10. For the charge of −1, where they lay 0.41 eV apart, the triplet puts an electron into the conduction band, and so isn't counted as a state of the defect; its total energy is 0.47 eV higher than the closed shell's. No state with opposed spins and no net moment was sought.", "For the charge of +1 the higher spin is passed over only for how its spread carriers are counted. With the true, wider gap the defect might hold them otherwise than in r²SCAN+rVV10, and that spin might then be the lower. So the energy at a charge of +1 turns on that, and isn't settled.", "At a charge of −1 the defect can capture a hole from the valence-band top, which frees 3.17 eV. The atoms then move, by 6.4 amu^½ Å in mass-weighted distance, and give 0.62 eV to phonons, so the emission peaks at 2.55 eV. Of that relaxation, 0.05 eV is the correction for the cell's size, mostly for the ions' polarisation beyond it. The motion and its forces are only those within the cell. By the forces that set off that motion, the phonons' mean energy is 99 meV. That makes the band 0.58 eV wide at half its height in the cold, and 0.60 eV at 300 K. The classical barrier to capture and the Huang–Rhys factor are too sensitive to the small forces that were left on the initial structure to be given. Any error in HSE06's gap passes into these energies. Stiff modes rule the phonons' mean energy, and far softer ones the atoms' motion, so a Huang–Rhys factor made from that energy couldn't be trusted. In our tests in GaN, this method's emission peaks were 0.15 to 0.9 eV too low.", "No growth is in equilibrium with so unstable a crystal. Its own atoms' chemical potentials are on average 0.22 eV higher than those that are used, and one element's may be many times that, which would shift the formation energies, but not the levels.", "The level (0/−1) lies inside r²SCAN's own conduction band, and would leave the gap if it moved with that edge to HSE06's. HSE06 often makes so wide a gap too narrow, by a few tenths of an eV or, in the widest, by over 2 eV, so levels may lie further from one edge or both than is given, and one just inside the true gap may be missed. The edges' error also passes into the formation energies of charged states, and of those with a shallow or localised carrier.", "Separate calculations, on this crystal or similar ones, suggest that, at a charge of +1, the vacancy may have a lower structure than this search found, in which an atom of another element has left its own site for the empty one. So the values that this is estimated to change most aren't given, and others may be off by some tenths of an eV. The other values and notes are for the structures that were found, which may persist behind a barrier that wasn't calculated.", "The remaining notes are on the crystal's structure and ground state.", "The crystal's relaxation moved far from the starting structure.", "Its volume ends 6% smaller and its cell's b ends 8% shorter than in the measured structure from which it began. The calculation leaves out thermal and zero-point expansion."]}, "run_times": {"this_property": ["Our DFT code, r²SCAN single point, 2 runs (66 atoms): 13 s (18 k-points) and 26 s (60 k-points) on 16 vCPUs (Intel Xeon).", "Our DFT code, r²SCAN single point with band energies, 4 runs (66 atoms): from 11 s (40 k-points, bands at 4 k-points) to 43 s (18 k-points, bands at 96 k-points) on 16 vCPUs, summing to 91 s.", "Our DFT code, HSE06 single point with band energies (66 atoms, 18 k-points, bands at 2 k-points): 4.5 min on 32 vCPUs (Intel Xeon).", "Our DFT code, r²SCAN DFPT Γ-point phonons, permittivity and Born charges with their ground state (66 atoms, 24 k-points, further k-points of its own for the field's response): 3.0 min on 16 vCPUs (AMD EPYC).", "pydefect, finite-size charge corrections, 11 runs: 2 to 5 s each on 4 vCPUs (AMD EPYC), summing to 40 s.", "Our DFT code, r²SCAN+rVV10 relaxation of a supercell's atoms, to compare its spins, 4 runs (131 atoms, 1 k-point): from 2.1 min (5 steps) to 8.2 min (spin-polarised, 11 steps) on 4 vCPUs (Intel Xeon), summing to 19 min.", "Its runs, timed or not, include those on the perfect crystal, and any on an element, but not those behind its hull of competing phases."]}}